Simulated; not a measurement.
{"formula": "Cs4PbCd3Cl12", "space_group": "Im-3m", "property": "refractive index and optical absorption", "method": {"name": "r²SCAN+rVV10 by independent particles, moved to HSE06's gap, without excitons, local fields, phonons or spin–orbit coupling", "program": "dft", "known_error": "In our tests on 54 crystals with direct gaps over 1.2 eV, it missed the refractive index measured below the gap by 3% on average, while Abbe numbers were about a quarter too high, and absorption near the edge was often only half the measured."}, "notes": ["The onsets share the error of HSE06's gap. In our tests on ten halides of Tl or Pb, HSE06 without spin–orbit coupling missed the measured gap by 0.3 eV on average, either way.", "In our tests on five halides of Tl or Pb, HSE06's gap with the coupling was 0.4 to 1.0 eV narrower than the measured one.", "Coordinates of k are in the reciprocal axes of the conventional cell.", "The remaining notes are on the crystal's structure and ground state.", "Without spin–orbit coupling, the gap in r²SCAN+rVV10 of a halide of Tl or Pb is typically about 10% too narrow.", "With spin–orbit coupling a gap in r²SCAN+rVV10 is usually too narrow, so it needn't be nearer the real one than the gap without."], "caution": "Some of these results are doubtful; see the notes after them.", "structure": {"cell": {"a": 10.634}, "sites": [["Cs", "8c", 0.25, 0.25, 0.25], ["Pb", "2a", 0, 0, 0], ["Cd", "6b", 0, 0.5, 0.5], ["Cl", "12d", 0.25, 0, 0.5], ["Cl", "12e", 0.2613, 0, 0]], "relaxed_in": "r²SCAN+rVV10", "starting_structure": "a calculated one from the Alexandria database"}, "values": {"refractive_index_at_long_wavelengths": 1.84, "electronic_permittivity": 3.37, "refractive_index_at_589_nm": 1.88, "abbe_number": 23, "onset_of_direct_absorption_at_1_per_μm_eV": 4.29, "onset_above_band_gap_eV": 0.64, "onset_of_direct_absorption_at_10_per_μm_eV": 4.29, "direct_absorption_at_589_nm_per_μm": 0, "efficiency_of_an_ideal_solar_cell_0.5_μm_thick_by_direct_absorption_percent": 0.0}, "ground_state": {"method": "r²SCAN+rVV10", "program": "dft", "energy_above_hull_meV_per_atom": 8, "magnetic_order": "none"}, "notes_on_the_results": {"notes": ["Every transition is moved up by 0.58 eV, which makes the least direct gap 4.29 eV, as in HSE06. The band gap in HSE06 is 3.65 eV, and without phonons nothing is absorbed between the two. The calculated cell is nearly 4 copies of a smaller one, whose bands it folds together, so the least direct gap here may be an indirect gap of that smaller cell.", "The transition across r²SCAN+rVV10's least direct gap, at a point near k = (0.59, 0.41, 0) in this cell's folded zone, is allowed: its Kane energy 2|p|²/m is 2.60 eV, as a mean over polarisations.", "Up to 11 eV, the mean ε₂, smoothed by 0.1 eV, has 5 peaks, of which the lowest in energy and the most prominent are 2.7 at 4.4 eV, 2.7 at 6.1 eV, 3.8 at 8.9 eV and 4.1 at 10.0 eV.", "Spin–orbit coupling, which is left out, narrows the band gap by 0.23 eV, and may move the onsets by as much."]}, "run_times": {"this_property": ["HSE06 single point with band energies (20 atoms, 2×2×2 k-mesh, bands at 2 k-points): 9 s on 16 vCPUs (AMD EPYC).", "r²SCAN+rVV10 single point with independent-particle optics (20 atoms, 3×3×3 k-mesh, 202 bands, k·p interpolation between the k-points): 78 s on 4 vCPUs (Intel Xeon).", "r²SCAN+rVV10 single point with independent-particle optics (20 atoms, 3×3×3 k-mesh, 1 k-point for the optics, 51 empty bands): 48 s on 4 vCPUs (Intel Xeon).", "Together these used 11 vCPU-minutes."]}}